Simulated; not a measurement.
{"formula": "SrBi2Ta2O9", "space_group": "Cmc2_1", "property": "a dopant's or impurity's charge states, levels and formation energy", "of": {"defect": "interstitial Pt"}, "series": ["Guests between the atoms in SrBi2Ta2O9 (Cmc2_1)", "Pt between the atoms in different crystals"], "results": {"r²SCAN": {"method": {"name": "r²SCAN supercell at one k-point, searched from several starting structures in PBEsol, corrected for its size, and set against HSE06's band edges, with the energies of the states that are stable or nearly so from a larger supercell of 252 atoms", "program": "VASP 6.6.1 for the supercells and the alignment of the band edges, and our DFT code for the host's permittivities, gap in HSE06 and competing phases, with our own scripts for the search, the relaxations and the size correction", "known_error": "As it's run here, against 10 measured levels of interstitials (all in Si or Ge), this method was 0.08 eV off on average, or 7% of the gap (18% at worst), where guessing mid-gap is 27% off. Any that it didn't find in the gap (2) count as at its edge. That passed our mark. As it's run here, against 33 measured levels of 4d and 5d metals on a site (21 in Si or Ge), this method was 0.18 eV off on average, or 14% of the gap (35% at worst), and mostly too high, where guessing mid-gap is 26% off. Any that it didn't find in the gap (5) count as at its edge. That passed our mark. The tests of the method as it's run here weren't blind: the calculation, and our rules for which values count, were refined after results on those cases had been seen, though nothing was fitted to them. Formation energies were checked only for 8 interstitial 3d metals in Si, and were 0.43 eV (16%) from measured ones on average, and mostly too low.", "formation_energies": "They are VASP's, all lowered by 0.09 eV, which is our DFT code's difference from it on single points at a charge of +2, each with its own elements. That is because VASP's PAW files here are lighter. At a charge of +5 the shifted energy still lies about 0.16 eV above our DFT code's."}, "values": {"host_band_gap_in_HSE06_eV": 3.77, "stable_charges": [5, 4, 2], "further_charges_may_be_stable": true, "transition_levels": [{"charges": "+5/+4", "above_valence_band_eV": 0.67, "below_conduction_band_eV": 3.09}, {"charges": "+4/+2", "above_valence_band_eV": 1.34, "below_conduction_band_eV": 2.42}], "formation_energy_with_fermi_level_at_valence_band_top_eV": {"+5": -5.5, "+4": -4.82, "+3": -3.41, "+2": -2.14}, "formation_energy_with_fermi_level_in_mid_gap_eV": 1.63, "growth_for_these_energies": {"favours_the_defect": "most", "chemical_potentials_from_elements_at_0_K_eV": {"Pt": 0.0}, "in_equilibrium_with": ["elemental Pt"]}, "unpaired_electrons": {"+5": 1, "+4": 0, "+2": 0}, "capture_of_a_carrier": {"charge_before": 4, "captures": "electron", "zero_phonon_line_eV": 2.35, "relaxation_energy_eV": 0.63, "mean_phonon_energy_meV": null, "huang_rhys_factor": null, "classical_barrier_to_nonradiative_capture_eV": null, "emission_peak_if_radiative_eV": 1.72, "emission_width_at_300_K_eV": 0.54}}, "bader_charges": {"method": "Bader's partition of r²SCAN's density in our DFT code, on VASP's structures and spins, in units of e. They are usually much smaller than formal charges.", "by_the_cell's_charge": {"+5": {"guest": 1.5, "nearest_neighbours": [{"element": "O", "count": 5, "mean_charge": -1.04, "in_the_perfect_crystal": -1.23}]}, "+4": {"guest": 0.93, "nearest_neighbours": [{"element": "O", "count": 4, "mean_charge": -1.14, "in_the_perfect_crystal": -1.26}]}, "+2": {"guest": 0.94, "nearest_neighbours": [{"element": "O", "count": 5, "mean_charge": -1.14, "in_the_perfect_crystal": -1.23}]}}}, "second_code": {"method": "Our DFT code repeated the stable states in r²SCAN as single points on VASP's structures and spins, with its own PAW files and its own energies of the elements. It then searched each for a lower electronic state, with the spin free and the atoms held. The structures, the band edges, any change in a larger supercell and any hydrogen-like estimate are taken from the first calculation, so those aren't checked.", "levels_above_valence_band": {"(+5/+4)": {"VASP_eV": 0.67, "dft_eV": 0.72, "difference_as_percent_of_the_gap": 1.4}, "(+4/+2)": {"VASP_eV": 1.34, "dft_eV": 1.4, "difference_as_percent_of_the_gap": 1.4}}, "formation_energy_from_the_elements_in_mid_gap": {"VASP_eV": 1.72, "dft_eV": 1.63, "difference_as_percent": -5.2}, "search_by_charge": {"+5": "It found no state more than 0.05 eV lower.", "+4": "It found no state more than 0.05 eV lower.", "+2": "It found no state more than 0.05 eV lower."}}, "g0w0": {"method": "Our DFT code ran G₀W₀ from r²SCAN, without spin–orbit coupling, on the host's own cell, with a k-mesh of 5×5×2, and on the defect's closed shells, with the supercell's 112 sites and one k-point. A closed shell's quasiparticle gives the level with the atoms held, and our own code corrects that for the cell's size, taking its charge as a point. VASP's energy of the relaxation that follows is added where an electron leaves, and subtracted where one arrives. A level that takes several electrons at once is the mean of its steps. These levels weren't converged in the cell's size or checked against measurements, and a d or f level can depend strongly on the functional from which G₀W₀ starts.", "host's_gap_eV": 4.11, "levels": {"(+5/+4)": {"r²SCAN's_level_as_percent_of_HSE06's_gap": 18, "doubt": "Our DFT code warned of this quasiparticle, or it mixes several of r²SCAN's orbitals.", "G₀W₀'s_level_above_its_valence_band_eV": 0.38, "as_percent_of_its_gap": 9, "steps": [{"from_charge": 4, "to_charge": 5, "G₀W₀'s_level_with_the_atoms_held_eV": -0.1, "r²SCAN's_relaxation_energy_eV": 0.71, "change_in_a_larger_supercell_eV": -0.23}]}, "(+4/+2)": {"r²SCAN's_level_as_percent_of_HSE06's_gap": 36, "G₀W₀'s_level_above_its_valence_band_eV": 1.28, "as_percent_of_its_gap": 31, "steps": [{"from_charge": 4, "to_charge": 3, "G₀W₀'s_level_with_the_atoms_held_eV": 1.92, "r²SCAN's_relaxation_energy_eV": 0.64, "change_in_a_larger_supercell_eV": 0.1}, {"from_charge": 2, "to_charge": 3, "G₀W₀'s_level_with_the_atoms_held_eV": 0.53, "r²SCAN's_relaxation_energy_eV": 0.63, "change_in_a_larger_supercell_eV": 0.01}]}}}}, "HSE06": {"method": {"name": "HSE06 supercell at one k-point, with the atoms relaxed from where r²SCAN left them after a search in PBEsol, and corrected for its size, with r²SCAN's changes of energy in a larger supercell of 252 atoms", "program": "Our DFT code, after the semilocal runs in VASP 6.6.1, with our own scripts for the search, the relaxations and the size correction", "known_error": "As it's run here, against 9 measured levels of interstitials (all in Si or Ge), this method was 0.13 eV off on average, or 12% of the gap (28% at worst), where guessing mid-gap is 26% off. Any that it didn't find in the gap (2) count as at its edge. That missed our pass mark, since it lacked over a fifth of the levels. It gave no value for 1 more. As it's run here, against 33 measured levels of 4d and 5d metals on a site (21 in Si or Ge), this method was 0.12 eV off on average, or 10% of the gap (32% at worst), and mostly too high, where guessing mid-gap is 26% off. Any that it didn't find in the gap (6) count as at its edge. That passed our mark. The tests of the method as it's run here weren't blind: the calculation, and our rules for which values count, were refined after results on those cases had been seen, though nothing was fitted to them."}, "values": {"host_band_gap_eV": 3.76, "stable_charges": null, "transition_levels": [{"charges": "+5/+4", "above_valence_band_eV": 0.4, "below_conduction_band_eV": 3.35}, {"charges": "+4/+2", "above_valence_band_eV": 1.32, "below_conduction_band_eV": 2.44}, {"charges": "+2/+1", "above_valence_band_eV": null, "below_conduction_band_eV": null}, {"charges": "+1/0", "above_valence_band_eV": null, "below_conduction_band_eV": null}]}}, "DD-RSH-CAM": {"method": {"name": "DD-RSH-CAM supercell at one k-point, with the atoms relaxed from where r²SCAN left them after a search in PBEsol, and corrected for its size, with r²SCAN's changes of energy in a larger supercell of 252 atoms", "program": "Our DFT code, after the semilocal runs in VASP 6.6.1, with our own scripts for the search, the relaxations and the size correction", "known_error": "As it's run here, against 9 measured levels of interstitials (all in Si or Ge), this method was 0.23 eV off on average, or 20% of the gap (54% at worst), and mostly too high, where guessing mid-gap is 26% off. Any that it didn't find in the gap (2) count as at its edge. That missed our pass mark, since it lacked over a fifth of the levels. It gave no value for 1 more. As it's run here, against 31 measured levels of 4d and 5d metals on a site (21 in Si or Ge), this method was 0.17 eV off on average, or 13% of the gap (32% at worst), and mostly too high, where guessing mid-gap is 25% off. Any that it didn't find in the gap (6) count as at its edge. That passed our mark. It gave no value for 2 more. The tests of the method as it's run here weren't blind: the calculation, and our rules for which values count, were refined after results on those cases had been seen, though nothing was fitted to them."}, "values": {"stable_charges": null, "transition_levels": null}}}, "agreement": "This defect has no settled list of stable charges in HSE06 or DD-RSH-CAM, so the functionals aren't compared on those, or on whether it has donor or acceptor levels. Of the levels that can be compared, (+5/+4) differs most: r²SCAN and HSE06 put it 18% and 11% of the way up their gaps, and differ by 7% of the gap. Levels that aren't settled in HSE06 and DD-RSH-CAM are left out of this comparison, and may differ more. These results aren't independent: the hybrids start from r²SCAN's structures and spins, or from each other's, and try no other charge, and r²SCAN takes HSE06's band edges.", "formation_energy_from_the_elements_in_mid_gap": {"about": "The guest comes from its element at 0 K, and any atom that it replaces returns to its own, so no compound limits their chemical potentials. The Fermi level is in the middle of HSE06's gap, and each method has its own lowest charge there. The elements have r²SCAN's structures and magnetic orders in each method, but for weak moments and moves worth under 0.05 eV, and any change that r²SCAN found in a larger supercell is added in each. Unless it's noted otherwise, the r²SCAN and rev-vdW-DF2 values are VASP's, shifted by our DFT code's difference from it on single points in r²SCAN. The HSE06 value comes from the same code and supercells as its levels, with no dispersion forces. The rev-vdW-DF2 value comes from single points in VASP on r²SCAN's structures and spins, at each charge within 0.5 eV of the lowest in r²SCAN. HSE06's and rev-vdW-DF2's formation energies haven't been checked against measurements.", "r²SCAN": {"program": "VASP, shifted towards our DFT code", "charge": 2, "energy_eV": 1.63}, "HSE06": {"no_value": "It isn't settled in this method."}, "rev-vdW-DF2": {"program": "VASP, shifted towards our DFT code", "charge": 2, "energy_eV": 1.73}, "agreement": {"on_the_sign": "they agree", "spread_eV": 0.1, "spread_as_percent_of_the_mean_size": 6}}, "explaining_quantities": {"about": "These are for the first supercell, and the charges that came out stable, except those whose energy is only an estimate. Each functional relaxes from the last one's structure, and stops once it's predicted to gain under 8 meV more (16 in r²SCAN, after its first step), so distances may be a few hundredths of an Å off its own minimum, or still the last one's. One k-point can split bonds that should be equal, by as much as 6% for a soft centre in a narrow gap, and so a splitting of that size doesn't show a real distortion. A guest's move off its site may be false too. Orbitals are Kohn–Sham ones at the supercell's one k-point, which misses the band edges, and count from that functional's own valence-band top with no correction for the cell's charge, so they aren't transition levels. The nearest atoms needn't all be bonded.", "host_band_edges_on_r²SCAN's_structure_with_the_mean_potentials_aligned": {"r²SCAN": {"valence_band_top_eV": 0.0, "conduction_band_bottom_eV": 2.92}, "HSE06": {"valence_band_top_eV": -0.57, "conduction_band_bottom_eV": 3.2}}, "host_static_permittivity_in_r²SCAN_principal_values": [65.8, 75.7, 85.4], "r²SCAN": {"moments_and_shares": "within VASP's atomic spheres", "by_charge": {"+5": {"nearest_atoms_Å": {"O": [1.95, 1.95, 1.96, 2.0, 2.0]}, "largest_move_of_a_host_atom_Å": 1.14, "the_cell's_moment_μB": 1, "moment_on_the_guest_μB": 0.29, "highest_filled_orbital": {"eV": 0.23, "percent_on_the_guest": 22}, "lowest_empty_orbital": {"eV": 0.64, "percent_on_the_guest": 33}}, "+4": {"nearest_atoms_Å": {"O": [2.01, 2.03, 2.06, 2.07]}, "largest_move_of_a_host_atom_Å": 0.53, "the_cell's_moment_μB": 0, "highest_filled_orbital": {"eV": 0.0, "percent_on_the_guest": 25}, "lowest_empty_orbital": {"eV": 1.08, "percent_on_the_guest": 24}}, "+2": {"nearest_atoms_Å": {"O": [2.01, 2.01, 2.02, 2.03, 2.38]}, "largest_move_of_a_host_atom_Å": 1.24, "the_cell's_moment_μB": 0, "highest_filled_orbital": {"eV": 0.68, "percent_on_the_guest": 48}, "lowest_empty_orbital": {"eV": 3.25, "percent_on_the_guest": 0}}}}, "HSE06": {"moments_and_shares": "Hirshfeld's and Voronoi's, in our DFT code", "by_charge": {"+5": {"is_settled": false, "nearest_atoms_Å": {"O": [1.91, 1.93, 1.96, 1.96, 1.97]}, "largest_move_of_a_host_atom_Å": 1.13, "the_cell's_moment_μB": 1, "moment_on_the_guest_μB": 0.29, "highest_filled_orbital": {"eV": 0.15, "percent_on_the_guest": 14}, "lowest_empty_orbital": {"eV": 1.42, "percent_on_the_guest": 27}}, "+4": {"is_settled": false, "nearest_atoms_Å": {"O": [1.99, 2.02, 2.02, 2.03]}, "largest_move_of_a_host_atom_Å": 0.59, "the_cell's_moment_μB": 0, "highest_filled_orbital": {"eV": -0.04, "percent_on_the_guest": 16}, "lowest_empty_orbital": {"eV": 2.02, "percent_on_the_guest": 22}}, "+2": {"is_settled": false, "nearest_atoms_Å": {"O": [1.98, 1.99, 2.01, 2.03, 2.41]}, "largest_move_of_a_host_atom_Å": 1.24, "the_cell's_moment_μB": 0, "highest_filled_orbital": {"eV": 0.57, "percent_on_the_guest": 34}, "lowest_empty_orbital": {"eV": 4.13, "percent_on_the_guest": 0}}}}}, "structure": {"host": {"relaxed_in": "r²SCAN", "relaxed_by": "our DFT code", "cell": {"a": 25.143, "b": 5.553, "c": 5.558}, "sites": [["Sr", "4a", 0, 0.2478, 0], ["Bi", "8b", 0.1999, 0.2819, 0.0875], ["Ta", "8b", 0.0833, 0.2521, 0.4973], ["O", "4a", 0, 0.2068, 0.4833], ["O", "8b", 0.0675, 0.4914, 0.7453], ["O", "8b", 0.0836, 0.0127, 0.2263], ["O", "8b", 0.1567, 0.317, 0.4776], ["O", "8b", 0.2503, 0.0204, 0.2961]], "starting_structure": "a measured one from the Crystallography Open Database"}, "defect_in_r²SCAN": {"supercell_vectors_Å": [[0.0, 0.0, -11.117], [0.0, 11.105, -5.558], [12.571, -2.776, 0.0]], "the_16_nearest_atoms_from_the_guest_by_charge_Å": {"+5": [["O", -0.03, 1.35, 1.41], ["O", 0.08, -1.42, 1.34], ["O", -0.12, 1.36, -1.41], ["O", 0.0, -1.41, -1.42], ["O", -1.97, -0.29, -0.18], ["Bi", 2.67, 0.3, 0.39], ["Bi", -1.24, -0.3, -2.9], ["Bi", -1.18, -2.95, 0.4], ["Bi", -1.08, 3.14, 0.31], ["Bi", -1.06, -0.21, 3.23], ["O", 2.59, 2.36, -0.2], ["O", 2.63, 0.39, 2.5], ["Bi", 1.42, 2.53, -2.5], ["O", 2.55, 0.34, -2.96], ["Ta", -3.95, 0.05, -0.12], ["O", 2.59, -3.12, -0.27]], "+4": [["O", -2.0, 0.11, -0.2], ["O", 2.01, 0.27, -0.04], ["O", -0.22, 1.65, 1.21], ["O", -0.18, -1.48, -1.43], ["Bi", 0.89, -1.68, 1.82], ["Bi", 0.93, 2.06, -1.54], ["Ta", -2.2, 1.62, 1.25], ["Ta", -2.19, -1.31, -1.69], ["O", 2.13, -2.5, 0.14], ["O", -2.22, 0.13, 2.52], ["O", 2.07, -0.06, 2.76], ["O", 2.11, 0.14, -2.79], ["O", -2.5, -2.62, -0.25], ["O", -2.03, 0.12, -3.05], ["Bi", 3.33, -1.03, -1.2], ["O", -0.22, -3.5, 1.19]], "+2": [["O", -0.06, -1.43, 1.4], ["O", -0.2, 1.35, -1.48], ["O", -0.19, 1.43, 1.42], ["O", -0.08, -1.48, -1.4], ["O", -2.31, -0.48, -0.37], ["Bi", 2.56, 0.12, -0.02], ["Bi", -1.33, -0.28, -2.82], ["Bi", -1.29, -2.86, 0.26], ["Bi", -1.25, 3.02, 0.18], ["Bi", -1.27, -0.27, 3.06], ["O", 2.51, 0.33, 2.22], ["O", 2.47, 2.29, -0.37], ["Bi", 1.29, 2.52, -2.57], ["O", 2.42, 0.33, -2.94], ["O", 2.45, -3.15, -0.38], ["Bi", 1.27, 2.5, 2.91]]}}}, "notes": {"on all the methods": ["Charges from +5 to +2 were calculated, in a supercell of 112 atoms whose images lie 11.1 Å apart. There, at one mean-value k-point, away from Γ, VASP relaxed 106 defect structures with PBEsol, and then, with r²SCAN, the best at each charge that the defect held. A relaxation stops, often at its first step in the second functional, once it is predicted to gain under 4 meV more in the first or 8 meV in the second (16 after its first step), and that gain is counted. One that runs out of steps may have up to 50 meV left. The size correction (after Kumagai and Oba) uses a static permittivity of 66 to 85 by axis. Of the structures in PBEsol, 48 began from random places, at charges of +5, +4, +3 and +2. Where PBEsol left other forms near the best there, the lowest few were relaxed in r²SCAN too. Last, seven in PBEsol began from the best structure of a nearby charge. That stage found no clearly lower state that is counted. Since the first supercell's size can decide between close structures, one more of them, at a charge of +3, was relaxed in r²SCAN in a larger one too. No clearly lower state came of that.", "Only its likeliest places and some random ones were calculated, so a lower one may have been missed.", "A guest that takes a host atom's site, and leaves that atom between the others, can count as this defect too, but the search often misses such forms. The values aren't compared with those of the two as separate defects, which may cost less.", "Every value leaves out spin–orbit coupling, which in r²SCAN narrows the host's gap by 0.02 eV (1%). It is strong in the 5d shell of Pt, so any level or spin that involves that shell is less sure.", "The host was relaxed with its symmetry kept. On a coarser k-mesh that both codes took, VASP's gap with the supercell's PAW files differs from our DFT code's in HSE06 by −0.061 eV (−1.6%), and in DD-RSH-CAM by −0.062 eV (−1.4%). The conduction-band bottom is set by our DFT code's gap, so depths below it from VASP's cells would change by as much against VASP's own.", "DD-RSH-CAM's share of exact exchange comes from the electronic permittivity in r²SCAN, and wasn't made self-consistent. Fitted to the screening in the random-phase approximation on r²SCAN's bands, its inverse range is 1.40 Å⁻¹.", "The search can still miss a lower structure. In 91 settled defects of a random sample, twelve further random starting structures at each charge that they held lowered the least energy at some Fermi level by over 0.1 eV in 11, in r²SCAN's first supercell. The median of those falls was 0.4 eV (17% of the gap), and the largest 1.9 eV. Counting unstable charges too, 27 of 424 states fell by over 0.1 eV. This record's values include no such further random structures.", "To scale any error here, 0.1 eV is 2.7% of this crystal's gap in HSE06. The tests and other runs of ours that the methods' notes cite mostly used earlier builds of the programs."], "on r²SCAN": ["Aligned by the mean electrostatic potential, HSE06's valence-band top lies 0.57 eV below r²SCAN's, and its conduction-band bottom 0.28 eV above r²SCAN's, whose gap is 2.92 eV with the supercell's settings. Unless it is said below, a deep level stays put while those edges move, so its depth changes by that edge's shift.", "With r²SCAN, VASP also relaxed the states that are stable or nearly so in a larger supercell, of 252 atoms whose images lie 15.1 Å apart, and corrected them likewise. That changed their energies by +0.12 eV at +5, −0.11 eV at +4, −0.01 eV at +3 and 0.00 eV at +2. The results include those changes, while the structures and the relaxation that follows a capture are the first cell's. Any other charge takes the change of the nearest one that was repeated. Counting from the valence-band top, the first cell alone gave (+5/+4) at 0.90 eV; (+4/+2) at 1.29 eV; (+2/+1) not settled; (+1/0) not settled. A still larger cell might move (+5/+4) by up to as much again, either way.", "The level (+4/+2) takes more than one electron at once, but there the charge +3 lies 0.07 eV higher, so near that a negative U isn't shown. It isn't known whether the defect can turn negative.", "At a charge of +4, it has 4 O at 2.01 to 2.07 Å. At a charge of +5, with one unpaired electron and 49% of the atoms' spin on one Pt and one O, it has 5 O at 1.95 to 2.00 Å, and one Bi atom has moved 1.1 Å away from it. At a charge of +2, it has 5 O at 2.01 to 2.38 Å, and one Bi atom has moved 1.2 Å away from it.", "At a charge of +4 the defect can capture an electron from the conduction-band bottom, which frees 2.35 eV. The atoms then rearrange, by 43.3 amu^½ Å in mass-weighted distance, and give 0.63 eV to phonons, so the emission peaks at 1.72 eV. Of that relaxation, 0.37 eV is the correction for the cell's size, mostly for the ions' polarisation beyond it. The motion and its forces are only those within the cell. An atom moves by 1.5 Å or more, even to the nearest copy of the final structure. Any error in HSE06's gap passes into these energies. This capture is at the level (+4/+3), 1.41 eV above the valence-band top and 2.35 eV below the conduction-band bottom. That isn't among the levels above, since the state at a charge of +3 misses being stable by 0.07 eV where it comes nearest. In that state, with one unpaired electron and 59% of the atoms' spin on one Pt and one O, it has 4 O at 1.95 to 2.02 Å, and one Bi atom has moved 1.3 Å away from it. One pair of parabolas doesn't describe so long a move, so the phonons' energy, the Huang–Rhys factor and the barrier can't be trusted. This isn't the light of a transition within Pt's own d or f shells, which wasn't calculated. In our tests of an earlier version of this method in GaN, emission peaks were 0.15 to 0.9 eV too low, or 4 to 26% of its gap.", "Where Pt has a partly filled d or f shell, its levels are less sure, since r²SCAN misplaces such a shell. At a charge of +5 the correction for the cell's size is 1.0 eV. It takes the charge as a point, and hasn't been tested here at so high a charge, so what rests on that state is less sure than usual.", "These further numbers aren't settled. With a calculated band mass of 0.54 free-electron masses, a hydrogen-like model would bind the electron at a charge of +1 by under 0.01 eV.", "Whether a charge more negative than +2 is stable isn't known, since that turns on an energy that this method can't give.", "These numbers aren't settled, and are only for information. With the Fermi level at the valence-band top, the formation energy came out at 1.62 eV or less at a charge of +1 and 5.39 eV or less at 0. A bound isn't a run's energy, but that of the next charge with a weakly bound carrier added.", "With the Fermi level less than 1.21 eV above the valence-band top its energy is below zero, so it would form until it had pushed the Fermi level back.", "By this method, the last hole at a charge of +5 is bound hardly more deeply, if at all, than one that traps itself in the perfect crystal, which gains 0.61 eV with its self-interaction avoided. So it may belong or pass to the host, and that charge may not be stable. In such a compound of Bi and Ta, HSE06's gap may be too wide as well as too narrow, and the levels' depths err with it. The edges' error also passes into the formation energies of charged states, and of those with a shallow or localised carrier.", "The chemical potentials rest on energies at 0 K in r²SCAN, by our DFT code, of the elements, the host and any competing phases, each relaxed within its symmetry and searched for lower magnetic states in small cells. Those phases were picked from lists of known and predicted crystals by earlier calculations and learned potentials' estimates, so one may have been missed. Unmeasured cells that seem to be only the host with a little of the guest weren't counted.", "No charge more positive than +5 was calculated, though it may reach one, so a level may be missing, and the formation energy too high.", "Only the nearest neighbours are listed, so longer bonds may be left out."], "on HSE06": ["Our DFT code then relaxed the perfect cell and six of the defect's structures in HSE06, on the same lattice. The perfect cell's atoms moved by up to 0.07 Å, which gained 0.29 eV, and the defect's structures were given the same moves beforehand. The valence-band top and the gap of 3.76 eV are HSE06's by our DFT code for the crystal's own cell, whose atoms were relaxed likewise, but on a k-mesh and with its symmetry kept. That narrowed the gap by 0.01 eV.", "The study in r²SCAN has these doubts. Whether a charge more negative than +2 is stable isn't known, since that turns on an energy that this method can't give. The hybrid started only from its structures, so a level beside a charge of +1 and 0 isn't settled here either.", "At each structure's end our DFT code searched for a lower electronic state, with the net spin free. The atoms were held in that search, so it can miss a state that is lower only once they have moved. For the states that count it found none more than 0.03 eV lower.", "With r²SCAN, VASP also relaxed the states that are stable or nearly so in a larger supercell, of 252 atoms whose images lie 15.1 Å apart, and corrected them likewise. That changed their energies by +0.12 eV at +5, −0.11 eV at +4, −0.01 eV at +3 and 0.00 eV at +2. HSE06 wasn't run in that cell, and its energies at those charges are given the same changes. A still larger cell might move a level by up to as much again, either way. Any other charge takes the change of the nearest one that was repeated.", "As the Fermi level rises through the gap, the defect's charge seems to go from +5 to +4, then +2, then +1, then 0. (+5/+4) lies 0.40 eV above the valence-band top and 3.35 eV below the conduction-band bottom. (+4/+2) lies 1.32 eV above the valence-band top and 2.44 eV below the conduction-band bottom. It takes more than one electron at once (negative U), and there the charge +3 lies 0.16 eV higher. (+2/+1) isn't settled: at a charge of +1, its electron might trap itself in so polar a crystal, and no distortion that would trap it was calculated. (+1/0) isn't settled: at a charge of +1, its electron might trap itself in so polar a crystal, and no distortion that would trap it was calculated. It isn't known whether the defect can turn negative.", "Counting from the valence-band top, the study from r²SCAN's energies, in HSE06's gap of 3.77 eV on r²SCAN's structure, has (+5/+4) at 0.67 eV; (+4/+2) at 1.34 eV; (+2/+1) not settled; (+1/0) not settled. Not all of that study's levels are settled.", "At a charge of +4, it has 4 O at 1.99 to 2.03 Å. At a charge of +5, with one unpaired electron and 58% of the atoms' spin on one O and one Pt, it has 5 O at 1.91 to 1.97 Å, and one Bi atom has moved 1.1 Å away from it. At a charge of +2, it has 5 O at 1.98 to 2.41 Å, and one Bi atom has moved 1.2 Å away from it.", "The defect's own relaxation in HSE06 gained 0.26 eV at +5, 0.21 eV at +4, 0.17 eV at +3 and 0.12 eV at +2.", "The following capture's numbers are only for information, and aren't settled, since one of its two states isn't counted as stable. At a charge of +4 the defect can capture an electron from the conduction-band bottom, which frees 2.28 eV. The atoms then rearrange, by 43.4 amu^½ Å in mass-weighted distance, and give 0.70 eV to phonons, so the emission peaks at 1.58 eV. Of that relaxation, 0.35 eV is the correction for the cell's size, mostly for the ions' polarisation beyond it. The motion and its forces are only those within the cell. An atom moves by 1.5 Å or more, even to the nearest copy of the final structure. By the forces that set off that motion, the phonons' mean energy is 80 meV, and so the Huang–Rhys factor is 8.7. That makes the band 0.56 eV wide at half its height in the cold, and 0.58 eV at 300 K. The two states' parabolas cross 0.90 eV up, which is the classical barrier to capture without light. Any error in HSE06's gap passes into these energies. This capture is at the level (+4/+3), 1.47 eV above the valence-band top and 2.28 eV below the conduction-band bottom. That isn't among the levels above, since the state at a charge of +3 misses being stable by 0.16 eV where it comes nearest. In that state, with one unpaired electron and 65% of the atoms' spin on one Pt and one O, it has 4 O at 1.91 to 2.01 Å, and one Bi atom has moved 1.3 Å away from it.", "Where Pt has a partly filled d or f shell, its levels are less sure, since its starting structures and spins come from semilocal functionals, and a hybrid too can misplace such a shell. At a charge of +5 the correction for the cell's size is 0.1 eV. It takes the charge as a point, and hasn't been tested here at so high a charge, so what rests on that state is less sure than usual.", "In the study in r²SCAN, the last hole at a charge of +5 is bound hardly more deeply, if at all, than one that traps itself in the perfect crystal, which gains 0.61 eV with its self-interaction avoided. So it may belong or pass to the host, and that charge may not be stable. In such a compound of Bi and Ta, HSE06's gap may be too wide as well as too narrow, and the levels' depths err with it.", "Only the nearest neighbours are listed, so longer bonds may be left out."], "on DD-RSH-CAM": ["Our DFT code then relaxed the perfect cell and six of the defect's structures in DD-RSH-CAM, on the same lattice. The perfect cell's atoms moved by up to 0.13 Å, which gained 1.06 eV, and the defect's structures were given the same moves beforehand. The valence-band top and the gap of 4.43 eV are DD-RSH-CAM's by our DFT code for the crystal's own cell, whose atoms were relaxed likewise, but on a k-mesh and with its symmetry kept. That narrowed the gap by 0.03 eV. DD-RSH-CAM's share of exact exchange falls from 100% at short range to 19% at long range, which is the inverse of the crystal's electronic permittivity, and is half way between at 0.3 Å. Where a band edge is made of d levels whose shell isn't full, DD-RSH-CAM's gap can be far too wide: by 1 to 3 eV in the monoxides from MnO to NiO (Liu et al., 2020, J. Phys.: Condens. Matter 32, 015502). In our tests it is 0.7 eV too wide in TiO₂, whose shell is empty, and in LiCoO₂, whose cobalt has no moment, it is 6.5 eV where HSE06 gives 4.2.", "At each structure's end our DFT code searched for a lower electronic state, with the net spin free. The atoms were held in that search, so it can miss a state that is lower only once they have moved. For the states that count it found none more than 0.03 eV lower.", "With r²SCAN, VASP also relaxed the states that are stable or nearly so in a larger supercell, of 252 atoms whose images lie 15.1 Å apart, and corrected them likewise. That changed their energies by +0.12 eV at +5, −0.11 eV at +4, −0.01 eV at +3 and 0.00 eV at +2. DD-RSH-CAM wasn't run in that cell, and its energies at those charges are given the same changes. A still larger cell might move a level by up to as much again, either way. Any other charge takes the change of the nearest one that was repeated.", "Its levels in DD-RSH-CAM aren't settled, since not every run finished soundly.", "Counting from the valence-band top, the study from r²SCAN's energies, in HSE06's gap of 3.8 eV, has (+5/+4) at 0.67 eV; (+4/+2) at 1.34 eV; (+2/+1) not settled; (+1/0) not settled. That puts (+5/+4) 3.09 eV and (+4/+2) 2.43 eV below HSE06's conduction-band bottom. Not all of that study's levels are settled.", "These further numbers aren't settled. By DD-RSH-CAM's own states, at +4 and +2, (+4/+2) lies 1.73 eV above the valence-band top."]}, "run_times": ["HSE06 single point, with a search for lower states, in our DFT code, 2 runs (112 to 113 atoms): 852 to 1,262 s each on 8 vCPUs (AMD EPYC).", "HSE06 relaxation, with a search for lower states, in our DFT code, 7 runs (112 to 113 atoms): 1,200 to 18,719 s each on 8 vCPUs (AMD EPYC, Intel Xeon).", "HSE06 band edges of the host in our DFT code (28 atoms): 61 s on 16 vCPUs (AMD EPYC).", "HSE06 relaxation of the host's own cell in our DFT code (28 atoms): 318 s on 8 vCPUs (AMD EPYC).", "HSE06 band edges of the host in our DFT code (28 atoms): 111 s on 8 vCPUs (AMD EPYC).", "DD-RSH-CAM single point, with a search for lower states, in our DFT code (112 atoms): 1,713 s on 8 vCPUs (AMD EPYC).", "DD-RSH-CAM relaxation, with a search for lower states, in our DFT code, 3 runs (112 to 113 atoms): 2,359 to 3,772 s each on 8 vCPUs (AMD EPYC).", "DD-RSH-CAM band edges of the host in our DFT code (28 atoms): 129 s on 16 vCPUs (AMD EPYC).", "DD-RSH-CAM relaxation of the host's own cell in our DFT code (28 atoms): 524 s on 8 vCPUs (AMD EPYC).", "DD-RSH-CAM band edges of the host in our DFT code (28 atoms): 783 s on 8 vCPUs (Intel Xeon).", "DD-RSH-CAM relaxation, with a search for lower states, in our DFT code, which ended unfinished, 4 runs: 21,602 to 21,604 s each on 8 vCPUs (AMD EPYC, Intel Xeon).", "HSE06 single point of a reference in our DFT code (1 atoms): 17 s on 8 vCPUs (AMD EPYC).", "r²SCAN single point, with a search for lower states, in our DFT code, 4 runs (112 to 113 atoms): 169 to 289 s each on 8 vCPUs (AMD EPYC, Intel Xeon).", "r²SCAN single point of a reference in our DFT code (1 atoms): 3 s on 8 vCPUs (AMD EPYC).", "G₀W₀ of the host in our DFT code (28 atoms): 457 s on 16 vCPUs (Intel Xeon).", "G₀W₀ of a doped supercell in our DFT code, 2 runs (113 atoms): 206 to 207 s each on 16 vCPUs (AMD EPYC)."]}